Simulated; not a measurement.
{"formula": "NiGeF6", "space_group": "P-31c", "property": "magnetic ordering temperature, exchange couplings and magnons", "method": {"name": "r²SCAN+U (U = 2.4 eV on Ni) fit to collinear orders' energies, with a classical Monte Carlo", "program": "The DFT code and UppASD 6.0.2", "known_error": "On oxides and fluorides with a U it was mostly too low, and came within a quarter of the measured ordering temperature for 7 of 9 in our first test but only 1 of 11 in a second, where it gave 0.1 to 2 times the measured one, and it was far too high for a ferromagnetic iodide."}, "notes": ["The couplings are from the energies of collinear orders, with the relaxed crystal held. 11 runs were made, in cells of up to 32 atoms. The k-meshes have 30 to 75 points.", "The magnons are from linear spin-wave theory without anisotropy.", "The Curie–Weiss temperature is much rougher than an ordering temperature, and can have the wrong sign where couplings compete.", "A coupling's neighbours are the number of such pairs that an atom of its first site has, on average.", "With the same couplings, quantum spins S would have mean-field and Curie–Weiss temperatures (S + 1)/S times as large as these classical ones.", "With a U the couplings and magnons may still be too strong. Classical spins order too low, which can hide that in the temperature.", "The remaining notes are on the crystal's structure and ground state.", "In our tests on five chlorides and bromides, the gap in r²SCAN with a U was up to 1.5 eV too narrow. We have tested no fluoride, whose gap may be several eV too narrow.", "r²SCAN+U can choose the wrong magnetic order, or give one to a crystal that really has none."], "caution": "The crystal's structure or ground state is in some doubt; see the notes after the results.", "values": {"neel_temperature_K": 2.1, "mean_field_temperature_K": 3.3, "curie_weiss_temperature_K": -4.5, "model_keeps_the_order": true, "magnon_bandwidth_meV": 1.0, "fastest_magnon_speed_km_per_s": 0.68, "slowest_magnon_speed_km_per_s": 0.19, "mean_spins_with_what_they_induce_μB": {"Ni": 2.0}, "chief_couplings": [{"pair": "Ni–Ni", "distance_Å": 4.79, "neighbours": 6, "spins": "parallel", "J_meV": -0.03}, {"pair": "Ni–Ni", "distance_Å": 5.26, "neighbours": 6, "spins": "opposed", "J_meV": -0.17}, {"pair": "Ni–Ni", "distance_Å": 7.11, "neighbours": 6, "spins": "opposed", "J_meV": 0.01}]}, "structure": {"cell": {"a": 4.785, "c": 8.95}, "sites": [["Ni", "2c", "1/3", "2/3", 0.25], ["Ge", "2b", 0, 0, 0], ["F", "12i", 0.011, 0.313, 0.1166]], "relaxed_in": "r²SCAN+U (U = 2.4 eV on Ni)", "starting_structure": "a calculated one from the Alexandria database"}, "ground_state": {"method": "r²SCAN+U", "program": "dft", "energy_above_hull_meV_per_atom": 15, "magnetic_order": "antiferromagnetic"}, "notes_on_the_results": {"notes": ["They are fitted to E = −Σ J e·e over pairs of unit vectors, so a positive J favours parallel spins. There are 4 couplings, out to 8.9 Å, which take in those of longer bonds. Of the couplings, 1 is too small to tell from none, and taken as none. The fit has no separate term for 3 bonds within that reach, the shortest at 8.29 Å, so their couplings are either missing or taken in by others. The fit misses the energies by 0.00 meV per spin, where those energies span 1.0 meV per spin.", "All of one atom's couplings add up to: Ni +0.84 meV. In such a sum each counts as positive where it favours this order. In the model, parallel spins lie 1.0 meV per spin above this order, with the structure held.", "In the model this order is stable against every small turn, so no spiral, canting or other order lies lower.", "The remaining notes are on the crystal's structure and ground state.", "The crystal lies 15 meV per atom above another structure of this formula, one built by analogy with a form of NiSnF₆, in space group R-3."]}, "run_times": {"this_property": ["r²SCAN+U single point, 2 runs (16 atoms, 75 k-points, spin-polarised): 13 to 17 s each on 4 vCPUs (AMD EPYC).", "r²SCAN+U single point, 9 runs (32 atoms, spin-polarised): from 7 s (48 k-points) to 34 s (36 k-points) on 16 vCPUs (AMD EPYC), summing to 2.0 min.", "UppASD, classical Heisenberg Monte Carlo temperature scan with the model's ground state and spin waves (2 spins and 18 couplings per cell, supercells of some thousands of spins): 17 s on 16 vCPUs (AMD EPYC).", "Together these used 39 vCPU-minutes."]}}